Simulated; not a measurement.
{"formula": "La2PdAs2", "space_group": "P6_3/mmc", "property": "surface energy and work function", "of": {"face": "(0 0 0 1)", "terminations": ["half a plane of La, with As at 1.78 Å beneath it as cut", "half a plane of La, with PdAs at 1.99 Å beneath it as cut"]}, "method": {"name": "r²SCAN+rVV10 on a slab", "program": "dft", "known_error": "In our r²SCAN tests, work functions were 0.2 eV too low on average and up to 0.7 (37 faces of 16 crystals), and five elements' mean surface energies within 21% of measurement; compounds' are untested."}, "notes": ["The surface stress is rough: in our test on one face of a metal, it went from 0.8 to 1.9 N/m with the mesh and the thickness.", "The cut leaves half of one plane on each side, and a face that ends in a whole plane can have very different values.", "The cut breaks 18.0 La–As (3.10 to 3.22 Å), 9.0 La–Pd (3.22 Å) and 3.0 La–La (3.97 Å) bonds per nm², for the two new faces together.", "The slab's two sides differ, so its energy and stress are their means, and any pair of numbers is in the order of the terminations.", "The slab is bare and stoichiometric. A learned potential (PET-OMat) chose its cut and starting positions, from which r²SCAN+rVV10 relaxed it, with its middle held. A reconstruction may have been missed, and no other thickness was tried."], "caution": "Some of these results are doubtful; see the notes after them.", "structure": {"cell": {"a": 4.387, "c": 15.065}, "sites": [["La", "4f", "1/3", "2/3", 0.6182], ["Pd", "2b", 0, 0, 0.25], ["As", "2a", 0, 0, 0], ["As", "2c", "1/3", "2/3", 0.25]], "relaxed_in": "r²SCAN+rVV10", "starting_structure": "a calculated one, made by putting other elements into a structure from the Materials Project or the Crystallography Open Database and relaxing it with the learned potential PET-OMat", "slab": {"atoms": 20, "thickness_A": 15.1, "surface_cell": {"a": 4.39, "b": 7.6, "gamma": 90.0}}}, "values": {"mean_surface_energy_J_per_m2": 1.59, "work_function_eV": [1.59, 2.03], "mean_tensile_surface_stress_averaged_over_directions_N_per_m": 0.0, "outer_atoms_move_out_from_slab_middle_A": [{"La": -0.37}, {"La": -0.37}]}, "ground_state": {"method": "r²SCAN+rVV10", "program": "dft", "energy_above_hull_meV_per_atom": 3, "magnetic_order": "none"}, "notes_on_the_results": {"notes": ["Those differ slightly, which adds to the error of any difference between the runs, and can by itself fail a check."]}, "run_times": {"this_property": ["The learned potential PET-OMat, first guess at the structure, which DFT may not use (10 atoms): 5 s on 4 vCPUs (AMD EPYC).", "The learned potential PET-OMat, screening and relaxations of candidate slabs, 4 runs (at most 112 atoms): from 22 s (1 face) to 4.6 min (15 faces) on 16 vCPUs (AMD EPYC), summing to 9.4 min.", "r²SCAN+rVV10 relaxation in a fixed cell, 3 runs (cell with vacuum): from 43 s (20 atoms, 45 k-points, 6 steps) to 74 s (30 atoms, 27 k-points, 5 steps) on 16 vCPUs, summing to 2.8 min.", "r²SCAN+rVV10 single point, 6 runs: from 43 s (10 atoms, 936 k-points) to 2.3 min (40 atoms, 52 k-points, cell with vacuum) on 16 vCPUs (Intel Xeon), summing to 7.6 min.", "r²SCAN+rVV10 relaxation in a fixed cell (20 atoms, 45 k-points, cell with vacuum, 8 steps): 14 min on 16 vCPUs (Intel Xeon).", "r²SCAN+rVV10 single point (20 atoms, 104 k-points, cell with vacuum): 4.0 min on 16 vCPUs (Intel Xeon).", "Together these used 10 vCPU-hours.", "These runs were for 4 cuts of its faces together."]}}